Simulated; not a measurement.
{"formula": "LiFeAs2O7", "space_group": "C2", "property": "electric field gradients and quadrupole couplings", "method": {"name": "r²SCAN+U (U = 2.5 eV on Fe)", "program": "dft", "known_error": "In our tests on 74 crystals, none a known magnet or with a U, 83 quadrupole couplings lay typically 10% from the measured ones, but small ones can be far off, and in four salts with nearly degenerate d orbitals Fe's Mössbauer splittings were mostly 1.6 to 3 times too large."}, "notes": ["The gradients are for atoms at rest. Vzz is the tensor's principal value of largest size. A coupling is the size of eQVzz/h, for the isotope's tabulated quadrupole moment Q (Stone, IAEA, INDC(NDS)-0833, 2021). A site's number counts its element's sites in the structure's order.", "The gradients are those of the magnetic state, whose order, uneven filling of the orbitals or slight distortion can give a site a gradient or an asymmetry that the structure's symmetry forbids. Where it makes a site's atoms differ, the largest is given. An NQR line leaves out the hyperfine field of that order, which would split it.", "The remaining notes are on the crystal's structure and ground state.", "In our tests on oxides, the gap in r²SCAN with a U missed measured ones by 0.5 eV on average, and was about as often too wide as too narrow.", "r²SCAN+U can choose the wrong magnetic order, or give one to a crystal that really has none."], "structure": {"cell": {"a": 6.698, "b": 8.316, "c": 4.759, "beta": 104.14}, "sites": [["Li", "2a", 0, 0, 0], ["Fe", "2a", 0, 0.6231, 0], ["As", "4c", 0.2164, 0.2864, 0.4078], ["O", "2b", 0, 0.2065, 0.5], ["O", "4c", 0.1073, 0.8063, 0.2759], ["O", "4c", 0.169, 0.4666, 0.2564], ["O", "4c", 0.251, 0.6429, 0.8251]], "relaxed_in": "r²SCAN+U (U = 2.5 eV on Fe)", "starting_structure": "a calculated one from the Materials Project"}, "values": {"sites": {"Li": {"Vzz_1e21_V_per_m2": 0.191, "asymmetry": 0.69, "isotope": "7Li", "quadrupole_coupling_size_MHz": 0.184, "highest_NQR_line_MHz": 0.099}, "Fe": {"Vzz_1e21_V_per_m2": 1.81, "asymmetry": 0.36}, "As": {"Vzz_1e21_V_per_m2": 12.2, "asymmetry": 0.2, "Vzz_axis": "towards a neighbouring O", "isotope": "75As", "quadrupole_coupling_size_MHz": 91.4, "highest_NQR_line_MHz": 46.0}, "O1": {"Vzz_1e21_V_per_m2": 15.0, "asymmetry": 0.54, "isotope": "17O", "quadrupole_coupling_size_MHz": 9.29, "highest_NQR_line_MHz": 2.65}, "O2": {"Vzz_1e21_V_per_m2": 13.8, "asymmetry": 0.29, "isotope": "17O", "quadrupole_coupling_size_MHz": 8.52, "highest_NQR_line_MHz": 2.52}, "O3": {"Vzz_1e21_V_per_m2": 14.4, "asymmetry": 0.15, "isotope": "17O", "quadrupole_coupling_size_MHz": 8.9, "highest_NQR_line_MHz": 2.66}, "O4": {"Vzz_1e21_V_per_m2": 14.1, "asymmetry": 0.3, "isotope": "17O", "quadrupole_coupling_size_MHz": 8.74, "highest_NQR_line_MHz": 2.58}}}, "ground_state": {"method": "r²SCAN+U", "program": "dft", "energy_above_hull_meV_per_atom": 0, "magnetic_order": "antiferromagnetic"}, "notes_on_the_results": {"notes": ["By Löwdin's projections, As's p orbital along the axis of Vzz holds 0.65 electrons, and the two across it 0.66 each on average. These counts move charge from anions to cations, so they compare only between sites with like neighbours, and to about 0.03 electron. In our tests an imbalance of under 0.2 electron followed the gradient poorly."]}, "run_times": {"this_property": ["r²SCAN+U single point with electric field gradients (22 atoms, 144 k-points, spin-polarised): 21 s on 16 vCPUs (AMD EPYC).", "r²SCAN+U single point (22 atoms, 144 k-points, spin-polarised): 29 s on 16 vCPUs (AMD EPYC).", "Together these used 13 vCPU-minutes."]}}